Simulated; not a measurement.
{"step": "cyclo[C(CH(CH3)2)CH2CH2CH(CH3)CHCH]* → cyclo[C(CH(CH3)2)CH2CH2C(CH3)CHCH]* + H*", "face": "Ru(10-11)", "about": "Part of a network of reactions for the thermal atomic layer deposition of Ru on itself. The slab was cut from the crystal at rev-vdW-DF2's lattice (a = 2.711, c = 4.276 Å), and is 6.5 Å thick, with its lowest 50% of atoms held. In rev-vdW-DF2 its surface energy is 10% above that of the lowest face that was tried, (0001). In rev-vdW-DF2's tests of this slab with Cl, CO and an adatom, a finer k-mesh than the energies' moved an energy of adsorption by up to 0.02 eV (1.0%), a wider cell (where the site was the same) by 0.008 eV (0.4%), and more held layers by 0.09 eV (4.8%), where the percentages are of those energies' mean size.", "method": "Plane-wave PAW DFT in our DFT code. rev-vdW-DF2 made the structures and vibrations, from starts that learned potentials proposed, and r²SCAN+rVV10, optB88-vdW and RPBE are single points on those structures. optB88-vdW is close kin to rev-vdW-DF2, so their agreement shows little, and RPBE has no dispersion, so it binds large fragments too weakly. A star marks what is adsorbed. Each fragment is alone in its cell on a clean face, where a film that grows is crowded and rough. Energies are electronic, with no zero-point energy unless they say so. The slab is Ru96, with its lowest 48 atoms held, in a cell of 1.59 nm² by 25 Å, with a dipole correction. Its k-mesh is 2×2 shifted for structures and 2×2 shifted for energies, which are extrapolated from a Gaussian smearing of 0.2 eV. Each energy had a search for lower electronic states. rev-vdW-DF2's also tested for a magnet, and the other methods have spin only where it found one. Wavenumbers are with the slab held still, so by the reduced mass the stretch of a bond to one of its atoms is too low, by up to about half where that atom is much the lighter. Reactants and products are each at their lowest found, and apart, from runs that aren't among those timed here. Atoms count as bonded within 1.22 times the sum of their covalent radii plus 0.1 Å, and hollows of different stacking aren't told apart.", "search": "The learned potential PET-MAD began 18 scans and 40 guesses with the bonds half made, and refined the lowest, which it also tried at 24 other places. Another learned potential climbed from 32 copies of the lowest tops. DFT tried 3 of the lowest paths, and a lower one may exist. Moves between sites and conformers are taken to be faster than the step. One calculator jumped between all these structures, which is the likely cause of any warning on its trajectory's energy.", "known_errors": ["Against 15 barriers of small molecules on Ru, Rh, Ir and NiAl, derived from measurements (three are those of functionals that match molecular beams, one of them RPBE), the mean absolute error was 0.41 eV (46% of the mean size) in rev-vdW-DF2, 0.50 (55%) in r²SCAN+rVV10, 0.35 (39%) in optB88-vdW and 0.16 (18%) in RPBE. On average rev-vdW-DF2 put the 7 from the gas 0.56 eV (77%) too low, the 5 splittings on the surface 0.29 eV (31%) too low and the 3 recombinations 0.28 eV (22%) too high. In rev-vdW-DF2, 29 differences between them of over 0.2 eV (0.87 on average) were 58% off, and 86% had the right sign. So rev-vdW-DF2 missed our pass mark (0.2 eV and 25%, with differences under 50% off and 85% right in sign). RPBE met it. Trends between faces are barely tested. No measured case had a halogen, a precursor or a large ligand, or was on Mo or a silicide.", "A random 162 steps were searched again on PET-MAD alone, about three times as hard and from another seed. In rev-vdW-DF2 its top was over 0.1 eV lower (about 14% of a typical barrier) in 24, and that much higher in 11. Only 10 of the lower ones were converged saddles that lead to the products, and those were at most 0.5 eV lower.", "As a test of the program alone, VASP made r²SCAN+rVV10 single points on the same structures for 1099 steps of smaller fragments without spin. Its barriers differed from our DFT code's by a mean 0.004 eV (0.6% of their mean size), and by at most 0.03."], "outcome": "The top is a saddle that was converged on DFT's forces, with a negative curvature along its mode. DFT relaxations from its two sides gave the structures before and after it. Those could stop at 0.05 eV/Å, so either may be a shelf and no true minimum.", "top_above_the_reactants_eV": {"rev-vdW-DF2": 0.14, "r²SCAN+rVV10": 0.15, "optB88-vdW": 0.17, "RPBE": 0.19, "range": "0.05 eV, 31% of their mean size (0.03 eV without RPBE)"}, "reaction_energy_eV": {"rev-vdW-DF2": -0.56, "r²SCAN+rVV10": -0.63, "optB88-vdW": -0.49, "RPBE": -0.32, "range": "0.31 eV, 62% of their mean size (0.14 eV without RPBE)", "signs": "agree"}, "rates": {"about": "By transition-state theory, at kT/h over the highest in free energy of the top and the two sides, with no tunnelling, diffusion or count of equivalent paths. Where two fragments meet, a constant is per site, and is to be multiplied by both coverages. The adsorbate's atoms vibrate harmonically on a rigid slab, with imaginary modes and those under 50 cm⁻¹ raised to that, which understates the entropy of what is loosely bound.", "°C": [200, 300, 400], "forward": {"rev-vdW-DF2_zero_point_change_to_the_top_eV": -0.11, "rev-vdW-DF2_prefactor_over_the_top_at_300_°C_per_s": "1.5e+13", "log10_rate_constant_per_s": {"rev-vdW-DF2": [12.8, 12.9, 13.0], "r²SCAN+rVV10": [12.7, 12.9, 13.0], "optB88-vdW": [12.5, 12.7, 12.8], "RPBE": [12.3, 12.5, 12.7], "range": [0.5, 0.4, 0.3], "range_without_RPBE": [0.3, 0.2, 0.2]}}, "backward": {"rev-vdW-DF2_zero_point_change_to_the_top_eV": 0.04, "rev-vdW-DF2_prefactor_over_the_top_at_300_°C_per_s": "2.1e+13", "log10_rate_constant_per_s": {"rev-vdW-DF2": [5.3, 6.8, 7.8], "r²SCAN+rVV10": [4.6, 6.1, 7.2], "optB88-vdW": [5.7, 7.1, 8.0], "RPBE": [7.3, 8.4, 9.2], "range": [2.7, 2.3, 2.0], "range_without_RPBE": [1.1, 1.0, 0.8]}}}, "in_rev-vdW-DF2": {"apart": {"cyclo[C(CH(CH3)2)CH2CH2CH(CH3)CHCH]*": "C to 1 Ru (×2); H to 1 Ru (×2); C to 2 Ru (×2)", "cyclo[C(CH(CH3)2)CH2CH2C(CH3)CHCH]*": "C to 1 Ru (×5); H to 1 Ru", "H*": "H to 3 Ru"}, "along_the_path": {"before": {"eV_against_the_top_on_the_structures_mesh": -0.15, "parting_C5–H6_Å": 1.2, "bonded": "C to 1 Ru (×2); H to 1 Ru (×3); C to 2 Ru (×2)"}, "top": {"eV_against_the_top_on_the_structures_mesh": 0.0, "parting_C5–H6_Å": 1.55, "bonded": "C to 1 Ru (×2); H to 1 Ru; C to 2 Ru (×2)"}, "after": {"eV_against_the_top_on_the_structures_mesh": -0.48, "parting_C5–H6_Å": 2.56, "bonded": "C to 1 Ru (×2); H to 3 Ru; C to 2 Ru (×2); H to 1 Ru"}}, "at_the_top": {"bonds_to_the_slab_Å": {"C5–Ru(s)": [2.29], "H6–Ru(s)": [1.69], "C7–Ru(s)": [2.15, 2.42], "C9–Ru(s)": [2.2, 2.46], "C11–Ru(s)": [2.19]}, "own_bonds_Å": {"C1–C5": 1.52, "C5–C7": 1.47, "C7–C9": 1.48, "C9–C11": 1.45, "C11–C12": 1.53, "C12–C14": 1.54, "C12–C18": 1.53, "C11–C22": 1.53, "C5–C25": 1.53, "C22–C25": 1.53}, "bader_charge_e": -0.37, "bader_charges_e": {"C1": 0.01, "C5": -0.05, "C7": -0.19, "C9": -0.19, "C11": -0.1, "C12": 0.07, "C14": 0.02, "C18": 0.0, "C22": 0.03, "C25": 0.05}, "work_function_eV": {"clean": 5.2, "with_it": 4.27}, "d_band_centre_of_the_bonded_atoms_when_clean_eV": -1.38, "largest_move_of_a_slab_atom_Å": 0.14, "wavenumbers_cm-1": "826i 37 73 79 94 120 156 189 192 210 221 223 246 273 320 358 379 411 419 466 508 540 570 585 661 697 744 848 875 888 894 932 938 959 984 987 1016 1026 1054 1075 1084 1102 1147 1159 1180 1203 1219 1270 1274 1291 1320 1329 1341 1347 1351 1363 1390 1401 1414 1421 1428 1430 1443 1449 1798 2514 2593 2755 2792 2856 2889 2899 2932 2952 2953 2956 2958 2988 2995 3005 3009", "structure_Å": "C1 0.00 0.00 2.94; H2 -1.09 0.09 3.10; H3 0.18 -0.85 2.25; H4 0.46 -0.24 3.91; C5 0.60 1.29 2.39; H6 -0.57 1.73 1.48; C7 1.88 1.18 1.69; H8 2.37 0.16 1.77; C9 2.82 2.32 1.71; H10 3.90 2.02 1.82; C11 2.49 3.61 2.28; C12 3.64 4.32 2.99; H13 4.55 4.14 2.38; C14 3.88 3.69 4.38; H15 3.01 3.84 5.04; H16 4.07 2.61 4.30; H17 4.75 4.16 4.86; C18 3.47 5.83 3.12; H19 2.60 6.11 3.74; H20 4.37 6.30 3.56; H21 3.29 6.32 2.13; C22 1.10 3.76 2.91; H23 1.15 4.46 3.76; H24 0.40 4.23 2.19; C25 0.49 2.44 3.38; H26 1.03 2.10 4.29; H27 -0.56 2.60 3.67; Ru(s) 0.44 1.58 0.13; Ru(s) 2.51 -0.12 -0.25; Ru(s) 4.27 1.98 -0.25; Ru(s) 2.28 3.72 0.11"}}, "notes": ["Whatever has over nine atoms other than H is in a wider cell than the rest. Each energy is taken against its own cell's clean slab."], "run_times": ["a search for a fragment's poses with the learned potential PET-MAD (123 atoms): 693 s on 16 vCPUs (AMD EPYC).", "a search for a step's saddles with the learned potential PET-MAD (123 atoms): 569 s on 16 vCPUs (Intel Xeon).", "rev-vdW-DF2 search for a saddle and its ends in our DFT code, with the learned potential PET-MAD choosing the steps, 2 runs (123 atoms): 1,048 to 1,951 s each on 16 vCPUs (AMD EPYC, Intel Xeon).", "rev-vdW-DF2 relaxation of a slab in our DFT code (96 atoms): 107 s on 16 vCPUs (Intel Xeon).", "rev-vdW-DF2 single point on a slab in our DFT code, with a search for lower electronic states, 3 runs (96 to 123 atoms): 45 to 834 s each on 16 vCPUs (AMD EPYC, Intel Xeon).", "r²SCAN+rVV10 single point on a slab in our DFT code, with a search for lower electronic states, 2 runs (96 to 123 atoms): 329 to 422 s each on 16 vCPUs (AMD EPYC, Intel Xeon).", "optB88-vdW single point on a slab in our DFT code, with a search for lower electronic states, 2 runs (96 to 123 atoms): 58 to 103 s each on 16 vCPUs (AMD EPYC, Intel Xeon).", "RPBE single point on a slab in our DFT code, with a search for lower electronic states, 2 runs (96 to 123 atoms): 39 to 118 s each on 16 vCPUs (AMD EPYC, Intel Xeon).", "searches for saddles and their ends with a learned potential, and not DFT (123 atoms): 14 s on one shared H100.", "rev-vdW-DF2 force constants of an adsorbate by finite differences in our DFT code, 5 runs (123 atoms): 1,496 to 3,377 s each on 16 vCPUs (AMD EPYC, Intel Xeon)."]}